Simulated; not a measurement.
{"formula": "Ca2CuZn", "space_group": "R3m", "property": "relaxed structure and formation energy", "method": {"name": "r²SCAN+rVV10", "program": "dft", "known_error": "On layered crystals in our tests, it missed measured formation enthalpies by 0.08 eV per atom and volumes by 1.9% on average. Its competing phases and elements may have used any of our builds. Put on one zero, their energies agreed within 0.13 meV per atom in nine of ten, but about one magnetic run in fifty ended in another state."}, "notes": ["A learned potential took the relaxation's first steps, and DFT finished it. No distortion of lower symmetry was looked for, except any that an order of spins or orbitals brings, so the crystal may be unstable against one.", "The hull is built from a list of measured and predicted phases of these elements, in the same method. Most of those were relaxed by a learned potential and then loosely by DFT, which in a few left the potential's cell as it was.", "In our tests the cohesive energies of 22 transition metals missed by 0.4 eV per atom on average, and a compound carries its elements' errors in proportion.", "The states at the Fermi level are averaged over about 0.1 eV.", "A label such as Ca1 counts that element's sites, in the structure's order.", "The formation energy is relative to fcc Ca, fcc Cu and hcp Zn."], "caution": "Some of these results are doubtful; see the notes after them.", "values": {"formation_energy_eV_per_atom": -0.142, "energy_above_hull_meV_per_atom": 20, "cohesive_energy_eV_per_atom": 2.7, "band_gap_eV": 0.0, "states_at_fermi_level_per_eV_per_atom": 0.58, "unenhanced_sommerfeld_coefficient_mJ_per_K2_per_mol_of_atoms": 1.38, "density_g_per_cm3": 3.17, "volume_Å3_per_atom": 27.35, "magnetic_order": "none", "dimensions_of_bonding": 2, "is_polar": true, "nearest_neighbours_Å": {"Cu–Zn": 2.43, "Ca–Cu": 3.08, "Ca–Zn": 3.08}, "neighbours": {"Ca1": "3 Cu at 3.08 Å and 3 Zn at 3.09 Å", "Ca2": "3 Zn at 3.08 Å and 3 Cu at 3.09 Å", "Cu": "3 Zn at 2.43 Å and 6 Ca (3 at 3.08 and 3 at 3.09 Å)", "Zn": "3 Cu at 2.43 Å and 6 Ca (3 at 3.08 and 3 at 3.09 Å)"}, "shortest_distances_of_other_pairs_Å": {"Ca–Ca": 3.79}, "lowest_mixture_of_other_formulas": [{"formula": "Ca3Cu2Zn2", "space_group": "Pbcm", "share_of_atoms": 0.656, "formation_energy_eV_per_atom": -0.184, "structure_is_by_analogy": true}, {"formula": "Ca2Zn", "space_group": "I4/mmm", "share_of_atoms": 0.188, "formation_energy_eV_per_atom": -0.16, "structure_is_by_analogy": true}, {"formula": "Ca3Cu2", "space_group": "Cmc2_1", "share_of_atoms": 0.156, "formation_energy_eV_per_atom": -0.071, "structure_is_by_analogy": true}], "energy_above_that_mixture_meV_per_atom": 20}, "structure": {"cell": {"a": 4.213, "c": 21.351}, "sites": [["Ca", "3a", 0, 0, 0], ["Ca", "3a", 0, 0, 0.1776], ["Cu", "3a", 0, 0, 0.4217], ["Zn", "3a", 0, 0, 0.7556]], "relaxed_in": "r²SCAN+rVV10", "before_relaxation": {"source": "a calculated one from the Alexandria database", "space_group": "R3m", "cell": {"a": 4.306, "c": 21.033}, "sites": [["Ca", "3a", 0, 0, 0], ["Ca", "3a", 0, 0, 0.1771], ["Cu", "3a", 0, 0, 0.4217], ["Zn", "3a", 0, 0, 0.7552]]}}, "notes_on_the_results": {"notes": ["The strongest bonds, judged by their lengths, form layers, and the shortest contact between those is Ca–Ca at 4.12 Å.", "Another structure of this formula, one from OQMD in space group Amm2, lies 14 meV per atom below the crystal. That structure has a formation energy of −0.155 eV per atom and 24.6 Å³ per atom, and is listed with 4 atoms in its primitive cell. On its own mesh of k-points, that structure's gap is zero in r²SCAN+rVV10.", "No lower state came from starting with parallel or opposed spins.", "The Ca–Ca contact of 4.12 Å isn't counted as a bond, but is at most 5% longer than the bonds in Ca metal, so the crystal's bonding may well be three-dimensional after all."]}, "run_times": {"relaxation_and_ground_state": ["The learned potential PET-MAD, first guess at the structure, which DFT may not use (4 atoms): 14 s on 4 vCPUs (AMD EPYC).", "r²SCAN+rVV10 single point, 9 runs: from 8 s (4 atoms, 338 k-points, light settings) to 68 s (8 atoms, 169 k-points, spin-polarised, light settings) on 4 vCPUs (AMD EPYC), summing to 3.7 min.", "r²SCAN+rVV10 single point, 2 runs (8 atoms, 196 k-points, spin-polarised, light settings): 19 s each on 16 vCPUs.", "r²SCAN+rVV10 relaxation (4 atoms, 392 k-points, 5 steps): 14 s on 4 vCPUs (AMD EPYC).", "r²SCAN+rVV10 relaxation (4 atoms, 2,048 k-points, 4 steps): 17 s on 16 vCPUs (Intel Xeon).", "r²SCAN+rVV10 single point with band energies (4 atoms, 500 k-points, bands at 213 k-points): 19 s on 4 vCPUs (AMD EPYC).", "Together these used 33 vCPU-minutes."]}}